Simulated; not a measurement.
{"formula": "NaAl11O17", "space_group": "P6_3/mmc", "property": "relaxed structure and ground state", "method": {"name": "PBEsol", "program": "dft", "in_general": "The crystal is relaxed with density functional theory in a plane-wave PAW code, using PBEsol, a GGA functional, with spin. DFT starts from a learned potential's guess (PET-MAD or PET-OMat) where that lies near the starting structure, and from the starting structure too where the guess goes far. A few collinear magnetic orders are tried wherever a moment survives, and the relaxation keeps the starting symmetry unless such an order lowers it. All this is at 0 K, for perfectly ordered crystals, without zero-point energy, spin–orbit coupling, a Hubbard U or long-range dispersion forces.", "caveats": ["Real β-alumina has extra Na and O, disordered in its conducting planes. This is the ideal NaAl₁₁O₁₇."]}, "structure": {"cell": {"a": 5.611, "c": 22.626}, "sites": [["Na", "2c", "1/3", "2/3", 0.25], ["Al", "2a", 0, 0, 0], ["Al", "4f", "1/3", "2/3", 0.5249], ["Al", "4f", "1/3", "2/3", 0.6753], ["Al", "12k", 0.1673, 0.3346, 0.1067], ["O", "2d", "1/3", "2/3", 0.75], ["O", "4e", 0, 0, 0.1416], ["O", "4f", "1/3", "2/3", 0.0554], ["O", "12k", 0.157, 0.314, 0.5499], ["O", "12k", 0.4965, 0.993, 0.146]], "relaxed_in": "PBEsol", "starting_structure": "a calculated one from the Materials Project", "before_relaxation": {"space_group": "P6_3/mmc", "cell": {"a": 5.591, "c": 22.546}, "sites": [["Na", "2c", "1/3", "2/3", 0.25], ["Al", "2a", 0, 0, 0], ["Al", "4f", "1/3", "2/3", 0.525], ["Al", "4f", "1/3", "2/3", 0.6754], ["Al", "12k", 0.1675, 0.335, 0.1068], ["O", "2d", "1/3", "2/3", 0.75], ["O", "4e", 0, 0, 0.1415], ["O", "4f", "1/3", "2/3", 0.0554], ["O", "12k", 0.1571, 0.3142, 0.5499], ["O", "12k", 0.4968, 0.9936, 0.1459]]}}, "values": {"volume_Å3_per_atom": 10.64, "density_g_per_cm3": 3.19, "formation_energy_eV_per_atom": -3.006, "band_gap_eV": 4.58, "least_direct_gap_eV": 4.58, "magnetic_order": "none"}, "notes_on_the_results": {"notes": ["Relaxed NaAl₁₁O₁₇: space group P6_3/mmc, 58 atoms in the primitive cell, 10.64 Å³ per atom, 3.19 g/cm³", "Neighbours: Na has 9 O (6 at 2.84 and 3 at 3.24 Å). Al1 and Al4 have 6 O at 1.81 to 2.04 Å [AlO₆ octahedron, uneven bonds, angles 81 to 101°]. Al2 has 4 O (3 at 1.80 and 1 at 1.82 Å) [AlO₄ tetrahedron]. Al3 has 4 O (1 at 1.69 and 3 at 1.78 Å) [AlO₄ tetrahedron]. O1 has 2 Al at 1.69 Å (180° apart) and 3 Na at 3.24 Å. O2 has 3 Al at 1.81 Å. O3 and O4 have 4 Al at 1.80 to 2.04 Å. O5 has 3 Al (1 at 1.78 and 2 at 1.83 Å) and 1 Na at 2.84 Å. The shortest Al–Al distance is 2.79 Å and Na–Al 3.62 Å.", "Formation energy: −3.006 eV per atom, from bcc Na (space group Im-3m), fcc Al (space group Fm-3m) and O₂ molecules.", "Magnetism: no moments survive from a start with parallel spins.", "Band gap (PBEsol): 4.58 eV, direct, at Γ."]}, "run_times": {"this_calculation": ["The learned potential PET-MAD, first guess at the structure, which DFT may not use (58 atoms): 25 s on 4 vCPUs (AMD EPYC).", "PBEsol single point (58 atoms, 16 k-points, spin-polarised): 29 s on 4 vCPUs (Intel Xeon).", "PBEsol relaxation, 2 runs (58 atoms): 7 s (16 k-points, 6 steps) and 44 s (98 k-points, 2 steps) on 16 vCPUs.", "PBEsol single point with band energies (58 atoms, 16 k-points, bands at 24 k-points): 14 s on 16 vCPUs (AMD EPYC).", "PBEsol single point with band energies (58 atoms, 16 k-points, bands at 3 k-points): 9 s on 4 vCPUs (AMD EPYC).", "Together these used 22 vCPU-minutes."]}}